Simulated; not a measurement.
{"formula": "K2CdAu4S4", "space_group": "Ibam", "property": "spin–orbit splittings at the band edges", "method": {"name": "r²SCAN with spin–orbit coupling", "program": "dft", "known_error": "In our tests on 11 semiconductors with no atom heavier than tellurium, r²SCAN's split-off energies were typically 5% under the measured ones (in Carrier and Wei, arXiv:cond-mat/0403409), while its gaps are usually too narrow, and its spin splittings have had only one test against measurement (Sakano et al., arXiv:1205.3005)."}, "notes": ["The bands, and so the gap, were made self-consistent with spin–orbit coupling, with no atom moved.", "The crystal has an inversion, which with time reversal keeps every level twofold, so no band's spins are split.", "Coordinates of k are in the reciprocal axes of the conventional cell.", "The remaining notes are on the crystal's structure and ground state.", "The gap in r²SCAN is typically 20 to 30% too narrow, by our tests.", "With spin–orbit coupling a gap in r²SCAN is usually too narrow, so it needn't be nearer the real one than the gap without."], "caution": "The crystal's structure or ground state is in some doubt; see the notes after the results.", "structure": {"cell": {"a": 7.027, "b": 10.628, "c": 14.737}, "sites": [["K", "8j", 0.1632, 0.152, 0], ["Cd", "4a", 0, 0, 0.25], ["Au", "8e", 0.25, 0.25, 0.25], ["Au", "8i", 0, 0.5, 0.1363], ["S", "16k", 0.2177, 0.1117, 0.3703]], "relaxed_in": "r²SCAN", "starting_structure": "a measured one from the Crystallography Open Database"}, "values": {"r²SCAN_gap_without_the_coupling_eV": 2.26, "r²SCAN_gap_with_the_coupling_eV": 2.15, "valence_top_at": "zone-boundary point k = (0.5, 0.5, 0)", "conduction_bottom_at": "zone-boundary point k = (0, 0, 1)", "valence_spin_splitting_meV": 0, "valence_spin_splitting_coefficient_α_eV_Å": 0, "conduction_spin_splitting_meV": 0, "conduction_spin_splitting_coefficient_α_eV_Å": 0}, "measured": ["Measured on K2Au4CdS4 (orthorhombic): band gap 2.79 eV."], "ground_state": {"method": "r²SCAN", "program": "dft", "energy_above_hull_meV_per_atom": 0, "magnetic_order": "none"}, "notes_on_the_results": {"notes": ["Without the coupling, neither edge is a threefold level that lies clear of the other bands, so no split-off energy is given.", "The remaining notes are on the crystal's structure and ground state.", "The ground state's band edges weren't searched for again with spin–orbit coupling, so its gap with that may be too wide."]}, "run_times": {"this_property": ["r²SCAN+SOC single point with band energies (22 atoms, 24 k-points, with a search for the band edges over many further k-points): 35 s on 16 vCPUs (AMD EPYC)."]}}